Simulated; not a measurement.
{"material": "amorphous SiO₂/largely crystalline HfO₂ with an oxide layer of Y, at 3.6×10¹⁴ cations/cm²", "family": "thinner and thicker dipole layers between amorphous silica and largely crystalline hafnia", "design": {"dopant": "Y", "codopant": null, "share": 50, "cations": 4}, "added_cations_1e14_per_cm2": {"Y": 3.63}, "method": "Learned potentials made this structure. NEP89 quenched the two films, and PET-MAD relaxed them, and then, with every mass set to 25 u, melted the middle of the stack at 5000 K, held it at 3200 K for 4.5 ps, cooled it to 1400 K in 9 ps and then to 100 K, and relaxed it. r²SCAN at 500 eV (PAW, Γ point, dipole correction) then relaxed it for up to 12 steps, towards 0.12 eV/Å. Atoms tagged 0 stayed where the potentials put them, and those tagged 2 moved as one body. The undoped stacks' and crystalline oxides' values were calculated beforehand in the DFT code, with the same PAW files. A threshold shift is the vacuum step of a blank, which is the same stack with a layer of HfO₂, less this stack's. The blank's layer has as many cations as this one. What HSE06 adds to the blank is taken from a blank with eight. No cell was tested for whether bonds still join the silica to the hafnia.", "check_against_measurements": "At this dose the method failed its check. With La, Al and Y, mean shifts from the blank were 0.165 V off, where predicting no shift gives 0.166, though the three came out in the measured order. From the stack with no layer, which wasn't the check's zero, they were 0.05 V off. The measured values were interpolated or scaled from other doses, and the other elements and quantities are unchecked at this one. Measured with Y alone, in other stacks: −0.14 V for 0.1 nm of its oxide, and −0.22 V for 0.7 nm (Zheng et al., IEEE Transactions on Electron Devices, 2022).", "limits": "There is no silicon channel, gate metal or fixed charge, and the layer was put at the interface by hand. The potentials have no explicit long-range electrostatics. PET-MAD's energies favour large dipoles more than r²SCAN's do, so it probably exaggerates differences between layers. The slab's free faces can set its gap. The melt's height is fixed by an assumed volume for each oxide, which the added thickness mostly repeats.", "note": "This is one small glass. Its step scatters from glass to glass by 0.6 to 1.2 V, depending on the layer, so only the mean of many is a prediction. A state's shares are as the DFT code divides it among the atoms, and another division would give other shares.", "zero_of_the_shifts": "The blank only adds HfO₂ to HfO₂, which should shift nothing, yet its vacuum step lies 0.21 ± 0.05 V from that of the stack with no layer, for an unknown cause. So the zero of these shifts is unsure by about that much, and those from the blank were mostly more negative than the measured ones. This layer's mean shift is negative from the blank and positive from the stack with no layer, so the calculation doesn't show which way it moves a threshold.", "threshold_shift_of_all_cells_V": {"mean": -0.165, "standard_error": 0.071, "cells": 128, "mean_from_the_stack_with_no_layer": 0.048}, "r2SCAN": {"vacuum_step_hafnia_less_silica_eV": -0.687, "slab_gap_eV": 3.95, "highest_filled_state_shares": {"Si": 0.0, "O": 0.95, "Hf": 0.05, "Y": 0.0}, "lowest_empty_state_shares": {"Si": 0.01, "O": 0.44, "Hf": 0.54, "Y": 0.02}, "threshold_shift_V": -1.248, "largest_force_left_eV_per_angstrom": 0.441, "dopants": {"Y": {"effective_coordination_number": 4.93, "oxygen_bond_angstrom": 2.257, "share_of_its_oxygens_on_Si": 0.39, "share_of_its_oxygens_on_Hf": 0.78}}, "Si_O_Si_bridges": 42, "oxygens_on_one_Si": 12, "O_O_bonds": 0}, "structure_from_the_learned_potentials": {"cell_angstrom": [10.5, 10.5, 28.0], "elements": "Si O O O O Si Si O O O Si O Si O O Si Si O Si Si O O O O O O O Si O O Si O O O O O O O Si O Si Si O O Si O Si O O O O Si O O O O Si O O O Si O O Si O O Si O O Si Si Si O Hf Hf O O O O O O O O Hf O Hf O O O O O Hf O Hf O Hf O O O O O Hf Hf O O Hf Hf O O O O O Hf Hf O O O O Hf Hf O O O O Hf Hf O O O O Hf Hf O O Hf Hf O Hf Hf O O O Hf O Y O O Y O O Y O Y O", "tags": "0000010110110111001010101011001011000011011001010110110111100001101001002212221211111122212121211221211122121112221111221221121112222221122122111111111111", "positions_angstrom": [[2.89, 8.423, 5.974], [7.888, 6.806, 6.322], [8.286, 2.009, 7.3], [9.665, 8.575, 5.826], [4.387, 8.602, 5.398], [8.08, 1.752, 14.291], [6.776, 9.222, 8.855], [3.74, 2.886, 10.323], [8.57, 4.027, 10.415], [8.072, 8.752, 7.991], [10.342, 0.361, 12.764], [7.906, 6.561, 10.746], [1.938, 3.24, 7.041], [7.196, 10.496, 9.784], [5.984, 8.489, 15.009], [9.03, 5.588, 10.1], [1.843, 8.073, 8.515], [3.144, 2.26, 6.561], [8.872, 4.714, 14.107], [1.388, 6.0, 6.516], [0.958, 1.424, 13.297], [4.971, 0.527, 5.809], [1.578, 7.116, 12.561], [1.742, 9.541, 5.616], [6.64, 2.154, 10.989], [8.966, 5.626, 8.51], [6.229, 4.643, 11.251], [6.99, 3.575, 10.243], [0.643, 9.047, 7.974], [0.4, 2.81, 6.737], [0.847, 1.278, 10.056], [2.182, 4.626, 6.278], [2.373, 5.18, 10.788], [4.317, 3.159, 16.574], [7.006, 9.18, 5.564], [5.868, 2.868, 6.253], [1.496, 6.551, 8.047], [10.315, 5.756, 6.218], [1.462, 6.535, 11.086], [6.024, 8.211, 9.856], [8.16, 8.385, 6.397], [2.266, 1.328, 14.226], [6.489, 1.485, 14.743], [10.125, 0.452, 6.346], [8.85, 5.644, 6.887], [2.356, 0.822, 9.457], [0.329, 9.528, 6.436], [2.109, 7.826, 10.126], [4.987, 1.571, 8.312], [8.806, 0.893, 13.061], [10.482, 6.077, 10.623], [9.874, 1.693, 7.318], [0.16, 0.301, 11.149], [4.659, 0.362, 10.511], [2.157, 7.042, 5.538], [7.478, 0.903, 17.873], [6.27, 0.576, 10.987], [1.126, 2.719, 10.803], [0.187, 9.422, 13.424], [5.635, 9.435, 7.728], [4.702, 1.822, 6.72], [6.578, 3.609, 8.614], [3.113, 8.473, 7.591], [6.951, 5.974, 11.932], [9.067, 1.536, 15.52], [1.97, 3.516, 8.626], [2.302, 3.674, 10.196], [10.328, 1.296, 8.803], [8.047, 4.34, 6.423], [3.89, 1.435, 9.564], [7.188, 3.207, 7.145], [5.518, 9.542, 6.115], [3.775, 1.936, 20.774], [0.274, 0.466, 22.167], [0.445, 9.55, 18.414], [7.27, 1.936, 20.778], [5.519, 4.423, 22.544], [5.525, 6.865, 22.594], [5.288, 8.477, 18.827], [5.526, 9.673, 22.54], [10.456, 4.449, 13.985], [0.061, 8.95, 16.528], [7.999, 3.343, 13.916], [5.778, 1.875, 17.322], [5.838, 5.435, 15.13], [0.4, 4.575, 18.534], [0.271, 4.464, 20.587], [0.269, 7.187, 20.781], [0.28, 9.715, 20.582], [2.466, 10.319, 14.789], [2.027, 9.67, 22.538], [1.675, 8.37, 14.216], [3.772, 4.465, 20.588], [3.9, 4.356, 18.33], [0.272, 1.939, 20.78], [4.749, 7.133, 14.627], [2.005, 2.454, 15.402], [3.772, 7.185, 20.784], [9.02, 4.424, 22.542], [0.809, 6.749, 15.238], [7.277, 7.183, 20.775], [9.625, 7.217, 16.483], [1.448, 4.788, 15.323], [7.66, 7.316, 17.039], [2.026, 1.612, 22.59], [3.775, 0.466, 22.165], [1.64, 1.888, 17.328], [9.018, 6.868, 22.602], [9.181, 8.691, 18.892], [5.268, 5.646, 17.932], [7.191, 3.409, 16.907], [3.778, 9.71, 20.583], [7.273, 5.717, 22.171], [9.021, 3.054, 21.069], [5.214, 2.851, 18.926], [10.453, 1.02, 17.959], [3.458, 7.957, 16.051], [2.204, 5.043, 17.317], [7.271, 0.468, 22.169], [9.022, 8.303, 21.066], [2.356, 0.128, 17.778], [2.02, 4.42, 22.542], [9.026, 9.676, 22.534], [3.192, 5.077, 14.441], [6.875, 5.455, 16.795], [2.022, 8.301, 21.066], [4.932, 0.075, 16.885], [2.03, 8.346, 18.857], [10.189, 6.274, 18.023], [5.52, 1.617, 22.597], [5.522, 3.056, 21.069], [5.525, 8.302, 21.068], [2.016, 6.862, 22.596], [7.273, 9.713, 20.586], [0.268, 5.716, 22.172], [3.678, 9.011, 17.782], [2.05, 3.089, 18.891], [2.023, 3.054, 21.067], [3.77, 5.715, 22.174], [8.699, 5.453, 15.577], [9.02, 1.616, 22.596], [7.274, 4.461, 20.587], [8.893, 2.258, 17.358], [9.233, 3.452, 18.942], [4.983, 10.314, 14.476], [5.712, 6.858, 12.525], [3.666, 8.451, 13.418], [4.74, 3.562, 14.461], [3.74, 1.735, 13.649], [6.069, 10.175, 12.323], [7.194, 9.225, 18.242], [8.075, 5.685, 13.077], [4.689, 8.51, 11.39], [0.174, 3.474, 16.826]]}, "structure_after_r2SCAN": {"cell_angstrom": [10.5, 10.5, 28.0], "elements": "Si O O O O Si Si O O O Si O Si O O Si Si O Si Si O O O O O O O Si O O Si O O O O O O O Si O Si Si O O Si O Si O O O O Si O O O O Si O O O Si O O Si O O Si O O Si Si Si O Hf Hf O O O O O O O O Hf O Hf O O O O O Hf O Hf O Hf O O O O O Hf Hf O O Hf Hf O O O O O Hf Hf O O O O Hf Hf O O O O Hf Hf O O O O Hf Hf O O Hf Hf O Hf Hf O O O Hf O Y O O Y O O Y O Y O", "tags": "0000010110110111001010101011001011000011011001010110110111100001101001002212221211111122212121211221211122121112221111221221121112222221122122111111111111", "positions_angstrom": [[2.89, 8.423, 5.974], [7.888, 6.806, 6.322], [8.286, 2.009, 7.3], [9.665, 8.575, 5.826], [4.387, 8.602, 5.398], [8.535, 1.667, 13.991], [6.776, 9.222, 8.855], [3.742, 2.848, 10.34], [8.634, 4.02, 10.386], [8.072, 8.752, 7.991], [10.698, 0.207, 12.606], [7.941, 6.566, 10.673], [1.938, 3.24, 7.041], [7.225, 10.526, 9.701], [6.368, 8.27, 14.823], [9.097, 5.592, 10.092], [1.843, 8.073, 8.515], [3.144, 2.26, 6.561], [9.255, 4.658, 13.816], [1.388, 6.0, 6.516], [1.414, 1.242, 12.997], [4.971, 0.527, 5.809], [1.876, 7.111, 12.534], [1.742, 9.541, 5.616], [6.701, 2.135, 10.976], [8.966, 5.626, 8.51], [6.308, 4.606, 11.263], [7.055, 3.553, 10.23], [0.643, 9.047, 7.974], [0.4, 2.81, 6.737], [0.932, 1.202, 9.97], [2.182, 4.626, 6.278], [2.387, 5.125, 10.785], [4.762, 2.765, 16.276], [7.006, 9.18, 5.564], [5.868, 2.868, 6.253], [1.496, 6.551, 8.047], [10.315, 5.756, 6.218], [1.544, 6.52, 11.107], [6.034, 8.216, 9.857], [8.16, 8.385, 6.397], [2.731, 1.322, 13.89], [7.013, 1.332, 14.596], [10.125, 0.452, 6.346], [8.85, 5.644, 6.887], [2.427, 0.804, 9.329], [0.329, 9.528, 6.436], [2.161, 7.807, 10.104], [4.987, 1.571, 8.312], [9.156, 0.779, 12.741], [10.529, 6.111, 10.652], [9.874, 1.693, 7.318], [0.453, 0.052, 10.994], [4.708, 0.344, 10.511], [2.157, 7.042, 5.538], [8.162, 0.685, 17.465], [6.335, 0.549, 10.947], [1.137, 2.634, 10.755], [0.546, 9.365, 13.421], [5.635, 9.435, 7.728], [4.702, 1.822, 6.72], [6.578, 3.609, 8.614], [3.113, 8.473, 7.591], [7.064, 5.95, 11.891], [9.674, 1.425, 15.073], [1.97, 3.516, 8.626], [2.3, 3.627, 10.192], [10.328, 1.296, 8.803], [8.047, 4.34, 6.423], [3.933, 1.414, 9.565], [7.188, 3.207, 7.145], [5.518, 9.542, 6.115], [4.436, 1.541, 20.385], [0.935, 0.07, 21.778], [1.157, 9.408, 18.088], [7.931, 1.54, 20.389], [6.18, 4.028, 22.155], [6.186, 6.469, 22.206], [5.966, 8.123, 18.522], [6.187, 9.277, 22.151], [10.841, 4.45, 13.572], [0.876, 8.724, 16.193], [8.435, 3.25, 13.621], [6.458, 1.664, 16.921], [6.172, 5.246, 14.895], [1.068, 4.232, 18.174], [0.932, 4.068, 20.198], [0.93, 6.792, 20.392], [0.94, 9.32, 20.194], [2.766, 10.645, 15.024], [2.688, 9.275, 22.149], [1.974, 8.34, 14.364], [4.432, 4.069, 20.199], [4.462, 4.013, 18.013], [0.933, 1.543, 20.392], [5.029, 6.979, 14.488], [2.652, 2.7, 14.795], [4.433, 6.79, 20.395], [9.681, 4.028, 22.153], [1.18, 6.582, 15.091], [7.938, 6.788, 20.386], [10.125, 7.067, 16.452], [1.809, 4.672, 14.999], [8.119, 7.127, 16.747], [2.687, 1.216, 22.201], [4.436, 0.07, 21.776], [2.385, 1.572, 16.741], [9.679, 6.472, 22.212], [9.868, 8.407, 18.287], [5.81, 5.332, 17.661], [7.832, 3.24, 16.597], [4.439, 9.314, 20.194], [7.934, 5.322, 21.782], [9.682, 2.658, 20.68], [5.89, 2.569, 18.554], [11.169, 0.781, 17.373], [3.842, 7.898, 15.934], [2.777, 4.835, 17.027], [7.932, 0.072, 21.78], [9.683, 7.908, 20.677], [3.034, -0.025, 17.732], [2.681, 4.024, 22.154], [9.687, 9.281, 22.145], [3.584, 5.161, 14.184], [7.372, 5.256, 16.459], [2.683, 7.906, 20.677], [5.626, -0.193, 16.738], [2.624, 8.06, 18.534], [10.6, 5.841, 17.792], [6.181, 1.221, 22.208], [6.182, 2.66, 20.68], [6.186, 7.906, 20.678], [2.677, 6.467, 22.207], [7.934, 9.318, 20.197], [0.928, 5.32, 21.783], [4.315, 8.847, 17.692], [2.685, 2.719, 18.461], [2.684, 2.658, 20.678], [4.43, 5.32, 21.785], [9.196, 5.314, 15.326], [9.681, 1.221, 22.207], [7.934, 4.066, 20.198], [9.554, 2.044, 16.95], [9.944, 3.032, 18.604], [5.474, 10.146, 14.35], [5.805, 6.832, 12.434], [3.916, 8.557, 13.457], [4.913, 3.464, 14.182], [4.218, 1.458, 13.269], [6.251, 10.076, 12.223], [7.751, 9.044, 17.873], [8.272, 5.645, 12.943], [4.634, 8.466, 11.335], [0.807, 3.247, 16.393]]}, "run_times": ["melt and quench of 2 cells with the learned potential PET-MAD, 64 runs (154 atoms): 2,004 to 4,438 s each on 4 vCPUs (AMD EPYC, Intel Xeon).", "r²SCAN relaxation, 128 runs (154 atoms): 98 to 738 s each on 16 vCPUs (AMD EPYC, Intel Xeon).", "HSE06 single point, 4 runs (154 atoms): 364 to 607 s each on 16 vCPUs (AMD EPYC)."]}